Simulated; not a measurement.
{"formula": "Ca3ZnAl4", "space_group": "Pmmn", "property": "orbital make-up of the electronic states", "method": {"name": "r²SCAN, with Löwdin's projections of the states", "program": "our DFT code", "known_error": "In our tests on 61 crystals, our DFT code and VASP agreed within 0.05 eV on a centre and 1 point on a share nine times in ten, but another choice of orbitals often changes a share by 10 to 60% of itself, and typically moves a centre by 0.1 eV, or by 0.3 for an early metal's d and 0.7 for a metal's p."}, "notes": ["Our DFT code projects the states on free atoms' orbitals, made orthogonal by Löwdin's method, and our own script averages over energy, so counts and shares are approximate.", "A shell's centre is the mean energy of the middle 80% of its filled states, over all its element's atoms, and its marks are the means around their 10% and 90% points. Its count includes its share of the bonds, so a formally empty shell has one too.", "In our tests against measurement (in arXiv:1505.05245 and arXiv:2007.11150), r²SCAN put the d states of Zn and Cd 1.6 to 3.2 eV too high.", "Energies are from the Fermi level, and states are counted down to −17 eV. A shell may have gaps between its marks, so its centre is a mean and needn't be a level. Weight in a distant band can pull a mark far out, and the centre too.", "Densities of states are of both spins, and are converged to about 5%, except beside narrow peaks and in dips. Those at the Fermi level are averaged over about 0.1 eV, so beside a steep edge they take in its tail.", "The rest of the states lies in shells that aren't named, such as most elements' outer s, or in no orbital, as between the atoms. Most metals' empty p shells aren't projected on, so their neighbours' counts and shares take in part of that weight.", "The empty d shell of Ca is projected on for the shares, and not for the counts.", "The d shell of Ca is wide enough to take in part of the neighbours' states, so its weight at the Fermi level can be too high."], "structure": {"origin_choice": 2, "cell": {"a": 5.707, "b": 11.486, "c": 6.017}, "sites": [["Ca", "2a", 0.25, 0.25, 0.0388], ["Ca", "4e", 0.25, 0.5066, 0.6844], ["Zn", "2b", 0.25, 0.75, 0.8212], ["Al", "4e", 0.25, 0.6272, 0.1806], ["Al", "4f", 0.009, 0.25, 0.5314]], "relaxed_in": "r²SCAN", "starting_structure": "a calculated one from the Alexandria database"}, "values": {"filled_shells": {"Zn 3d": {"electrons_per_atom": 9.9, "centre_eV": -7.66, "lower_mark_eV": -7.8, "upper_mark_eV": -7.5}, "Al 3p": {"electrons_per_atom": 2.9, "centre_eV": -2.3, "lower_mark_eV": -5.9, "upper_mark_eV": -0.6}}, "states_at_the_fermi_level_per_eV_per_atom": 0.23, "mean_states_per_eV_per_atom_in_ranges_from_the_fermi_level": {"−1.5 to 0 eV": 0.52, "−0.3 to 0 eV": 0.19, "0 to 0.3 eV": 0.4, "0 to 1.5 eV": 0.47}, "shares_at_the_fermi_level_percent": {"Al 3p": 45, "Ca 3d": 40, "the rest": 14}, "states_at_the_fermi_level_per_eV_per_atom_of_its_element": {"Ca 3d": 0.25, "Zn 3d": 0.006, "Al 3p": 0.21}}, "ground_state": {"method": "r²SCAN", "program": "our DFT code", "energy_above_hull_meV_per_atom": 49, "magnetic_order": "none"}, "notes_on_the_results": {"notes": ["Within 1.5 eV of the Fermi level the density of states, per eV and atom and averaged over about 0.1 eV, is highest (0.81) at −0.80 eV. It stays above half of that from −1.93 to −0.43 eV, which reaches beyond those 1.5 eV. Within 1.5 eV of the Fermi level it is lowest (0.18) at −0.15 eV."]}, "run_times": {"this_property": ["Our DFT code, r²SCAN single point with density of states, 2 runs (16 atoms, 108 k-points, 792-point k-mesh for the density of states): 41 to 43 s each on 16 vCPUs (AMD EPYC).", "Of these, the runs added for the analysis of the shells (methods run: r²SCAN) used 11 vCPU-minutes.", "Of these, the runs added for the analysis of the Fermi level (methods run: r²SCAN) used 11 vCPU-minutes.", "A calculation may also rest on runs that weren't added for it."]}}